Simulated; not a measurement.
{"formula": "RbTlZnBr4", "space_group": "P2_1/m", "property": "refractive index and optical absorption", "method": {"name": "r²SCAN+rVV10 by independent particles, moved to HSE06's gap, without excitons, local fields, phonons or spin–orbit coupling", "program": "dft", "known_error": "In our tests on 54 crystals with direct gaps over 1.2 eV, it missed the refractive index measured below the gap by 3% on average, while Abbe numbers were about a quarter too high, and absorption near the edge was often only half the measured."}, "notes": ["If p, d or f levels of Tl form a band edge, spin–orbit coupling mixes them, which can shrink the spread between polarisations.", "The onsets share the error of HSE06's gap. In our tests on ten halides of Tl or Pb, HSE06 without spin–orbit coupling missed the measured gap by 0.3 eV on average, either way.", "In our tests on five halides of Tl or Pb, HSE06's gap with the coupling was 0.4 to 1.0 eV narrower than the measured one.", "Coordinates of k are in the reciprocal axes of the conventional cell.", "The remaining notes are on the crystal's structure and ground state.", "Without spin–orbit coupling, the gap in r²SCAN+rVV10 of a halide of Tl or Pb is typically about 10% too narrow.", "With spin–orbit coupling a gap in r²SCAN+rVV10 is usually too narrow, so it needn't be nearer the real one than the gap without."], "caution": "Some of these results are doubtful; see the notes after them.", "values": {"refractive_index_at_long_wavelengths": 1.89, "electronic_permittivity": 3.57, "refractive_index_at_589_nm": 1.94, "refractive_index_at_589_nm_by_polarisation": {"along b": 1.92, "nearly perpendicular to the bc plane": 1.93, "at 7° from c": 1.97}, "birefringence_at_long_wavelengths": 0.044, "birefringence_at_589_nm": 0.05, "abbe_number": 25, "onset_of_direct_absorption_at_1_per_μm_eV": 4.88, "onset_above_band_gap_eV": 0.13, "onset_of_direct_absorption_at_10_per_μm_eV": 5.14, "direct_absorption_at_589_nm_per_μm": 0, "efficiency_of_an_ideal_solar_cell_0.5_μm_thick_by_direct_absorption_percent": 0.0}, "structure": {"cell": {"a": 7.051, "b": 7.323, "c": 9.43, "beta": 109.57}, "sites": [["Rb", "2e", 0.1969, 0.25, 0.0352], ["Tl", "2e", 0.2932, 0.25, 0.5844], ["Zn", "2e", 0.8008, 0.25, 0.2243], ["Br", "2e", 0.575, 0.25, 0.3636], ["Br", "2e", 0.6427, 0.25, 0.9531], ["Br", "4f", -0.0268, 0.0064, 0.7086]], "relaxed_in": "r²SCAN+rVV10", "starting_structure": "a calculated one from the Alexandria database"}, "ground_state": {"method": "r²SCAN+rVV10", "program": "dft", "energy_above_hull_meV_per_atom": 7, "magnetic_order": "none"}, "notes_on_the_results": {"notes": ["Every transition is moved up by 0.65 eV, which makes the least direct gap 4.85 eV, as in HSE06. The band gap in HSE06 is 4.75 eV, and without phonons nothing is absorbed between the two.", "The transition across r²SCAN+rVV10's least direct gap, at the zone-boundary point k = (0, 0, 0.5), is allowed: its Kane energy 2|p|²/m is 1.91 eV, as a mean over polarisations. Another strong transition lies only 0.09 eV higher, and isn't counted.", "Some polarisation reaches 1 per μm at 4.85 eV, and at 5.07 eV all of them do, a spread of 0.22 eV. The first polarisation lies along b and the last nearly perpendicular to the bc plane, 90° apart.", "Up to 12 eV, the mean ε₂, smoothed by 0.1 eV, has peaks of 5.3 at 6.3 eV and 4.6 at 9.2 eV.", "Spin–orbit coupling, which is left out, narrows the least direct gap by 0.33 eV, and may move the onsets by as much."]}, "run_times": {"this_property": ["HSE06 single point with band energies (14 atoms, 18 k-points, bands at 10 k-points): 43 s on 16 vCPUs (Intel Xeon).", "r²SCAN+rVV10 single point with independent-particle optics (14 atoms, 36 k-points, 142 bands, k·p interpolation between the k-points): 2.5 min on 4 vCPUs (Intel Xeon).", "r²SCAN+rVV10 single point with independent-particle optics (14 atoms, 36 k-points, 1 k-point for the optics, 38 empty bands): 61 s on 4 vCPUs (Intel Xeon).", "Together these used 26 vCPU-minutes."]}}